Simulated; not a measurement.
{"material": "an amorphous solid of 20.0% Na₂O, 80.0% SiO₂ by moles", "nominal_atomic_percent": {"Na": 13.33, "O": 60.0, "Si": 26.67}, "how_its_cells_were_made": "The learned potential PET-MAD-S 1.6 cooled 6 melts of about 100 atoms (starting temperature 3900 to 4400 K) at 85 to 96 K/ps, with its pressure corrected to DFT's, to 45% of their starting temperature, and then to 300 K in a few ps. VASP, in r²SCAN+rVV10 without spin, then relaxed each glass's atoms and volume at 0 K. Springs kept the hot anions from pairing. So fast a quench leaves more disorder than a real glass has, and the composition may really crystallise or unmix.", "cell": "Number 6 of 6. One cell's values scatter about the glass's.", "atoms_in_the_cell": {"Na": 12, "O": 58, "Si": 26}, "structure": {"method": "A learned potential's quench, last relaxed in r²SCAN+rVV10 by our DFT code.", "cubic_cell_side_angstrom": 11.255, "positions_angstrom": {"Na": [[7.6, 3.57, 4.3], [5.6, 2.18, 2.35], [8.95, 6.39, 2.37], [0.31, 6.18, 3.53], [4.81, 4.44, 0.61], [10.72, 6.37, 0.21], [10.14, 5.9, 6.31], [3.77, 10.24, 4.31], [8.93, 9.13, 0.85], [5.32, 10.53, 0.1], [1.65, 3.67, 1.35], [6.62, 11.1, 2.66]], "O": [[5.77, 5.8, 4.88], [3.1, 7.85, 4.75], [1.26, 5.07, 10.98], [10.72, 7.99, 1.98], [5.2, 6.16, 8.02], [4.33, 3.59, 4.53], [9.24, 0.81, 10.97], [7.16, 7.94, 5.66], [6.85, 5.12, 10.48], [8.47, 7.01, 0.18], [0.31, 2.64, 4.49], [9.33, 1.71, 5.42], [9.32, 2.72, 3.0], [6.51, 7.66, 9.68], [6.7, 1.42, 4.28], [1.41, 7.12, 9.3], [4.28, 0.19, 2.41], [7.24, 0.1, 9.47], [0.43, 4.84, 8.47], [7.62, 2.64, 9.94], [4.59, 1.35, 5.91], [3.06, 0.01, 0.06], [1.31, 9.3, 0.59], [5.98, 4.35, 2.65], [0.5, 0.29, 10.75], [8.47, 5.79, 4.72], [10.67, 4.83, 2.08], [9.87, 3.31, 7.4], [6.7, 9.29, 1.42], [1.19, 9.74, 3.18], [8.59, 3.84, 0.78], [6.73, 1.01, 0.68], [3.88, 8.05, 9.38], [1.69, 0.88, 2.11], [10.89, 2.44, 0.92], [6.89, 1.07, 6.99], [3.72, 5.73, 3.18], [10.68, 0.45, 3.43], [3.05, 5.88, 6.49], [2.36, 8.34, 7.19], [10.92, 2.47, 9.6], [5.95, 10.37, 5.46], [1.77, 0.48, 4.73], [4.57, 8.23, 2.69], [4.54, 3.78, 7.15], [9.29, 0.73, 7.91], [2.41, 2.73, 6.11], [5.46, 8.76, 7.49], [3.05, 5.01, 8.98], [3.58, 2.48, 1.14], [7.03, 7.34, 3.15], [5.83, 6.85, 0.83], [9.34, 4.63, 9.64], [0.3, 1.34, 6.77], [0.74, 6.82, 5.57], [7.8, 9.9, 7.3], [1.91, 9.77, 9.39], [2.01, 7.45, 2.36]], "Si": [[1.58, 5.48, 9.51], [6.59, 9.21, 6.44], [2.2, 7.2, 6.01], [3.95, 5.21, 7.64], [1.26, 1.8, 5.55], [7.01, 6.72, 10.93], [7.65, 1.16, 10.68], [3.36, 7.3, 3.25], [10.5, 3.82, 8.83], [3.25, 0.96, 1.47], [7.78, 0.13, 7.94], [10.7, 1.48, 10.87], [5.0, 4.86, 3.76], [7.15, 6.67, 4.64], [6.05, 7.98, 2.0], [1.72, 10.49, 10.83], [0.91, 8.62, 2.01], [6.1, 0.79, 5.58], [9.91, 3.53, 1.68], [2.37, 8.33, 8.81], [9.99, 1.76, 6.91], [10.19, 1.87, 4.05], [4.01, 2.86, 5.92], [8.08, 4.07, 10.52], [5.27, 7.65, 8.65], [1.02, 0.07, 3.32]]}}, "density": {"method": "The volume that VASP's r²SCAN+rVV10 gave after the learned potential's quench.", "known_error": "It was 4% from the measured density (root mean square) in 45 oxide glasses and dense films.", "g_per_cm3": 2.25}, "thermal_conductivity": {"method": "Calculated by the harmonic theory of Allen and Feldman, in r²SCAN+rVV10 without spin, by our plane-wave PAW DFT code. That relaxed the cell's atoms again at its volume, to 0.003 eV/Å, and found its force constants by perturbation theory, at 500 eV and Γ. They were interpolated to 4×4×4 wavevectors, with the long-ranged forces of the Born charges. A mode's diffusivity sums its couplings to the others by the heat flux, and we gave that sum's delta function a Gaussian's standard deviation of 1.4 meV, which is four spacings of the lower half of the modes. The modes have Bose–Einstein statistics, and the structure is frozen at every temperature. Anharmonicity, the long free paths of sound waves, any electrons' heat and a film's interfaces are left out.", "known_error": "It usually reads low, and it failed its check on films. For about 55 bulk oxide glasses at room temperature, it gave a median 0.8 of the measured value, and 0.65 to 1.1 for eight in ten. About a quarter of those were measured as diffusivities, which we multiplied by our own heat capacities. For 19 oxide and nitride films the median was 0.8 too, but that range was 0.5 to 1.6, and it predicted the changes between one laboratory's films no better than assuming none. In–Zn and In–Ga–Zn oxides read 0.45 to 0.75, and no oxide of Hf or Zr could be checked. Other temperatures are nearly unchecked, and the cold values can be much lower still, as Si₃N₄'s was at 100 K.", "at_300_k_w_per_m_k": 0.775, "along_x_y_and_z_at_300_k_w_per_m_k": [0.723, 0.792, 0.81], "by_temperature_w_per_m_k": {"100 K": 0.417, "150 K": 0.561, "200 K": 0.657, "250 K": 0.724, "300 K": 0.775, "400 K": 0.845, "500 K": 0.89, "600 K": 0.919}}, "dielectric_response": {"method": "Perturbation theory in r²SCAN+rVV10 by our DFT code, on a shifted 2×2×2 mesh, with the ions' part from the harmonic modes at Γ. One soft mode can dominate that part in a cell.", "known_error": "These weren't themselves checked against measurements. In 356 oxide cells both constants were a median 2% above those of a method in VASP, whose static constant erred by about 25% against measured oxides. That one was 1.6 to 1.8 times too high for five of nine films with much La or Zr, and only 0.4 to 0.6 of the four highest measured constants, those of Nb₂O₅, SrTa₂O₆, LaLuO₃ and a bismuth borate.", "electronic_dielectric_constant": 2.14, "static_dielectric_constant": 4.93, "mean_born_charges_e": {"Na": 1.06, "O": -1.58, "Si": 3.04}}, "run_times": ["r²SCAN+rVV10 relaxation, perturbation theory with a field and Allen–Feldman sums in our DFT code (96 atoms): 507 s on 16 vCPUs (AMD EPYC)."]}